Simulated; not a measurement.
{"formula": "V6O13", "space_group": "C2/m", "property": "formation and cohesive energy", "units": {"formation energy": "eV per atom", "cohesive energy": "eV per atom"}, "notes": ["The measured volume is a single paper's, mostly at room temperature, and other papers' can differ from it by 1 or 2%.", "These energies are for 0 K, without zero-point motion, and without spin–orbit coupling unless their method names it.", "The starting structure is a measured one from the Crystallography Open Database, with 19 atoms in the primitive cell.", "The ground states with a U are in r²SCAN+U (U = 1 eV on V) and PBE+U (U = 2.4 eV on V).", "Each ground state has the lowest of a few collinear magnetic orders, which needn't be the real crystal's.", "A method without structure_from relaxed the crystal itself. Its time sums all of its runs on this crystal, with any search of magnetic orders. A method with structure_from starts from that ground state, whose runs its time leaves out, and so does one with relaxed_again_from, which then relaxes the crystal by its own method. Runs on elements and free atoms, which many crystals share, are mostly left out too. Machines differ, so like runs' times can differ severalfold. K-points are counted before symmetry."], "notes_on_several_methods": [{"methods": ["LDA", "BLYP", "PBE", "PBEsol", "revPBE", "RPBE", "BEEF-vdW", "optB86b-vdW", "optB88-vdW", "PBE+D3", "rev-vdW-DF2", "revPBE+D3", "rVV10", "vdW-DF-cx", "vdW-DF2", "vdW-DF3-opt2", "LAK", "MS2", "r²SCAN", "r²SCAN+D3", "r²SCAN+D4", "r²SCAN+rVV10", "SCAN"], "note": "The ground state's runs didn't search the filling of the open d or f shell, so a state of lower energy, perhaps with a gap, may have been missed."}], "calculated": {"the local density approximation": [{"method": "LDA", "program": "our DFT code", "notes": ["Its PAW files were made for PBE, and in tests two programs' LDA formation energies typically differed by 0.01 eV per atom, and by 0.02 in oxides."], "values": {"formation energy": -2.674}, "volume_above_measured_percent": -6.0, "magnetic_order": "antiferromagnetic, undecided", "vCPU_hours": 1.7, "longest_run": "Our DFT code, LDA relaxation (19 atoms, 540 k-points, spin-polarised, 5 steps): 73 s on 16 vCPUs (AMD EPYC)"}], "GGAs": [{"method": "BLYP", "program": "our DFT code", "values": {"formation energy": -2.492}, "volume_above_measured_percent": 4.6, "magnetic_order": "ferromagnetic, undecided", "vCPU_hours": 4.2, "longest_run": "Our DFT code, BLYP single point (19 atoms, 96 k-points, spin-polarised, light settings): 1.8 min on 16 vCPUs (AMD EPYC)"}, {"method": "PBE", "program": "our DFT code", "values": {"formation energy": -2.351}, "volume_above_measured_percent": 1.3, "magnetic_order": "ferromagnetic, undecided", "vCPU_hours": 20, "longest_run": "Our DFT code, PBE relaxation (76 atoms, 54 k-points, spin-polarised, 16 steps): 50 min on 16 vCPUs (AMD EPYC)"}, {"method": "PBEsol", "program": "our DFT code", "values": {"formation energy": -2.417}, "volume_above_measured_percent": -2.6, "magnetic_order": "antiferromagnetic, undecided", "vCPU_hours": 5.2, "longest_run": "Our DFT code, PBEsol single point (19 atoms, 108 k-points, spin-polarised, light settings): 5.3 min on 4 vCPUs (AMD EPYC)"}, {"method": "revPBE", "program": "our DFT code", "values": {"formation energy": -2.209}, "volume_above_measured_percent": 3.7, "magnetic_order": "ferromagnetic, undecided", "vCPU_hours": 5.6, "longest_run": "Our DFT code, revPBE single point (19 atoms, 96 k-points, spin-polarised, light settings): 2.7 min on 4 vCPUs (AMD EPYC)"}, {"method": "RPBE", "program": "our DFT code", "caution": "Some of these results are doubtful; see the notes after them.", "values": {"formation energy": -2.209}, "volume_above_measured_percent": 23.5, "magnetic_order": "ferromagnetic, undecided", "vCPU_hours": 10, "longest_run": "Our DFT code, RPBE single point (19 atoms, 80 k-points, spin-polarised, light settings): 6.0 min on 4 vCPUs (Intel Xeon)", "notes_on_the_results": {"notes": ["Its relaxation moved far from the starting structure, so its bonding may differ from the real crystal's."]}}], "GGAs with dispersion forces": [{"method": "BEEF-vdW", "program": "VASP 6.6.1", "values": {"formation energy": -2.336}, "volume_above_measured_percent": 2.8, "magnetic_order": "ferrimagnetic, undecided"}, {"method": "optB86b-vdW", "program": "VASP 6.6.1", "values": {"formation energy": -2.509}, "volume_above_measured_percent": -0.8, "magnetic_order": "antiferromagnetic, undecided"}, {"method": "optB88-vdW", "program": "VASP 6.6.1", "values": {"formation energy": -2.594}, "volume_above_measured_percent": 0.2, "magnetic_order": "ferromagnetic, undecided"}, {"method": "PBE+D3", "program": "our DFT code", "values": {"formation energy": -2.322}, "volume_above_measured_percent": -0.5, "magnetic_order": "ferromagnetic, undecided", "vCPU_hours": 6.0, "longest_run": "Our DFT code, PBE+D3 single point (76 atoms, 160 k-points, spin-polarised): 2.6 min on 16 vCPUs (AMD EPYC)"}, {"method": "rev-vdW-DF2", "program": "VASP 6.6.1", "values": {"formation energy": -2.498}, "volume_above_measured_percent": -0.6, "magnetic_order": "antiferromagnetic, undecided"}, {"method": "revPBE+D3", "program": "our DFT code", "values": {"formation energy": -2.159}, "volume_above_measured_percent": -0.2, "magnetic_order": "ferromagnetic, undecided", "vCPU_hours": 20, "longest_run": "Our DFT code, revPBE+D3 relaxation (76 atoms, 54 k-points, spin-polarised, 15 steps): 52 min on 16 vCPUs (AMD EPYC)"}, {"method": "rVV10", "program": "VASP 6.6.1", "values": {"formation energy": -2.53}, "volume_above_measured_percent": 2.2, "magnetic_order": "ferromagnetic, undecided"}, {"method": "vdW-DF-cx", "program": "VASP 6.6.1", "values": {"formation energy": -2.448}, "volume_above_measured_percent": -1.7, "magnetic_order": "ferromagnetic, undecided"}, {"method": "vdW-DF2", "program": "VASP 6.6.1", "values": {"formation energy": -2.661}, "volume_above_measured_percent": 6.4, "magnetic_order": "ferromagnetic, undecided"}, {"method": "vdW-DF3-opt2", "program": "VASP 6.6.1", "values": {"formation energy": -2.533}, "volume_above_measured_percent": -1.2, "magnetic_order": "antiferromagnetic, undecided"}], "meta-GGAs": [{"method": "LAK", "program": "VASP 6.6.1", "values": {"formation energy": -2.637}, "volume_above_measured_percent": 1.4, "magnetic_order": "ferromagnetic, undecided", "notes_on_the_results": {"notes": ["Its formation energy is from bcc V (space group Im-3m, antiferromagnetic in LAK, unlike the real metal) and O₂ molecules."]}}, {"method": "MS2", "program": "VASP 6.6.1", "notes": ["In our tests on magnetic metals, MS2's runs in VASP on one structure settled in states up to 0.17 eV per atom apart."], "values": {"formation energy": -2.467}, "volume_above_measured_percent": -0.8, "magnetic_order": "ferromagnetic, undecided"}, {"method": "r²SCAN", "program": "our DFT code", "values": {"formation energy": -2.591, "cohesive energy": 6.01}, "volume_above_measured_percent": -1.2, "magnetic_order": "ferromagnetic, undecided", "vCPU_hours": 3.1, "H100_GPU_hours": 0.0054, "longest_run": "Our DFT code, r²SCAN single point (19 atoms, 96 k-points, spin-polarised, light settings): 2.6 min on 4 vCPUs (Intel Xeon Platinum 8375C)"}, {"method": "r²SCAN", "program": "VASP 6.6.1", "values": {"formation energy": -2.606, "cohesive energy": 5.99}, "volume_above_measured_percent": -1.2, "magnetic_order": "ferromagnetic, undecided"}, {"method": "r²SCAN+D3", "program": "our DFT code", "values": {"formation energy": -2.579}, "volume_above_measured_percent": -1.9, "magnetic_order": "ferromagnetic, undecided", "vCPU_hours": 3.8, "longest_run": "Our DFT code, r²SCAN+D3 single point (38 atoms, 48 k-points, spin-polarised, light settings): 55 s on 16 vCPUs (Intel Xeon)"}, {"method": "r²SCAN+D4", "program": "our DFT code", "values": {"formation energy": -2.631}, "volume_above_measured_percent": -1.8, "magnetic_order": "ferromagnetic, undecided", "vCPU_hours": 4.9, "longest_run": "Our DFT code, r²SCAN+D4 relaxation (19 atoms, 200 k-points, spin-polarised, 6 steps): 2.2 min on 16 vCPUs (Intel Xeon)"}, {"method": "r²SCAN+rVV10", "program": "our DFT code", "values": {"formation energy": -2.628, "cohesive energy": 6.14}, "volume_above_measured_percent": -1.9, "magnetic_order": "ferromagnetic, undecided", "vCPU_hours": 3.4, "H100_GPU_hours": 0.0067, "longest_run": "Our DFT code, r²SCAN+rVV10 single point (19 atoms, 432 k-points, spin-polarised): 6.6 min on 4 vCPUs (AMD EPYC 7R32)"}, {"method": "SCAN", "program": "VASP 6.6.1", "values": {"formation energy": -2.629}, "volume_above_measured_percent": -1.6, "magnetic_order": "ferromagnetic, undecided", "notes_on_the_results": {"notes": ["Its formation energy is from bcc V (space group Im-3m, ferromagnetic in SCAN, unlike the real metal) and O₂ molecules."]}}], "functionals with a Hubbard U": [{"method": "PBE+U", "program": "our DFT code", "is_fitted_to_such_measurements": true, "notes": ["The reference energies of O₂, F₂, Cl₂ and each metal with a U, and most values of U, were fitted to measured formation enthalpies, which may have included this crystal's."], "values": {"formation energy": -2.411}, "volume_above_measured_percent": 2.9, "magnetic_order": "ferromagnetic, undecided", "vCPU_hours": 9.9, "longest_run": "Our DFT code, PBE+U single point (76 atoms, 24 k-points, spin-polarised, light settings): 8.5 min on 16 vCPUs (AMD EPYC)"}, {"method": "r²SCAN+U", "program": "our DFT code", "is_fitted_to_such_measurements": true, "notes": ["The reference energies of O₂, F₂, Cl₂ and each metal with a U, and most values of U, were fitted to measured formation enthalpies, which may have included this crystal's."], "values": {"formation energy": -2.405}, "volume_above_measured_percent": -0.4, "magnetic_order": "ferromagnetic, undecided", "vCPU_hours": 6.6, "H100_GPU_hours": 0.0013, "longest_run": "Our DFT code, r²SCAN+U relaxation (38 atoms, 60 k-points, spin-polarised, 10 steps): 4.5 min on 16 vCPUs (AMD EPYC)"}], "hybrid functionals": [{"method": "B3LYP", "program": "our DFT code", "values": {}, "volume_above_measured_percent": 1.7, "magnetic_order": "ferromagnetic, undecided", "vCPU_hours": 50, "H100_GPU_hours": 0.017, "longest_run": "Our DFT code, B3LYP relaxation (38 atoms, 24 k-points, spin-polarised, 9 steps): 40 min on 32 vCPUs (AMD EPYC)"}, {"method": "HSE06", "program": "our DFT code", "values": {"formation energy": -2.481}, "volume_above_measured_percent": -1.1, "magnetic_order": "ferromagnetic, undecided", "vCPU_hours": 42, "H100_GPU_hours": 0.017, "longest_run": "Our DFT code, HSE06 relaxation (38 atoms, 24 k-points, spin-polarised, 9 steps): 40 min on 32 vCPUs (AMD EPYC)", "notes_on_the_results": {"notes": ["Its formation energy is from bcc V (space group Im-3m, ferromagnetic in the lowest state that our search found in HSE06, unlike the real metal; the moments lower it by about 35 meV per atom) and O₂ molecules."]}}, {"method": "HSE06+D3", "program": "our DFT code", "values": {"formation energy": -2.403}, "volume_above_measured_percent": -2.9, "magnetic_order": "ferromagnetic, undecided", "vCPU_hours": 47, "H100_GPU_hours": 0.0046, "longest_run": "Our DFT code, HSE06+D3 relaxation (38 atoms, 24 k-points, spin-polarised, 10 steps): 34 min on 32 vCPUs (AMD EPYC)", "notes_on_the_results": {"notes": ["Its formation energy is from bcc V (space group Im-3m, ferromagnetic in the lowest state that our search found in HSE06+D3, unlike the real metal; the moments lower it by about 35 meV per atom) and O₂ molecules."]}}, {"method": "HSEsol", "program": "our DFT code", "values": {"formation energy": -2.544}, "volume_above_measured_percent": -3.6, "magnetic_order": "ferromagnetic, undecided", "vCPU_hours": 42, "H100_GPU_hours": 0.017, "longest_run": "Our DFT code, HSEsol relaxation (19 atoms, 48 k-points, spin-polarised, 8 steps): 33 min on 16 vCPUs (Intel Xeon)", "notes_on_the_results": {"notes": ["Its formation energy is from bcc V (space group Im-3m, ferromagnetic in the lowest state that our search found in HSEsol, unlike the real metal) and O₂ molecules."]}}, {"method": "r²SCANh", "program": "our DFT code", "values": {}, "volume_above_measured_percent": -1.5, "magnetic_order": "ferromagnetic, undecided", "vCPU_hours": 48, "H100_GPU_hours": 0.017, "longest_run": "Our DFT code, r²SCANh relaxation (19 atoms, 48 k-points, spin-polarised, 9 steps): 34 min on 16 vCPUs (AMD EPYC)"}]}, "without_a_value": [{"methods": ["AM05 in VASP"], "why": "It ran, and gave no value of this that we count. Its report says: Elemental O couldn't be calculated in AM05, so there is no formation energy."}, {"methods": ["revTPSS in VASP"], "why": "It gave no result. The electrons did not reach self-consistency."}, {"methods": ["OFR2 in VASP"], "why": "Our set-up doesn't run it."}]}